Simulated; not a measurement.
{"formula": "Y2Sc2Si2N", "space_group": "I4/mmm", "property": "magnetic moments under pressure", "method": {"name": "r²SCAN, from cells of slightly less and more volume with the shape and atoms relaxed, at 0 K", "program": "dft", "known_error": "In our tests of r²SCAN on three strongly magnetic metals, the net moment's fall with pressure was within 12% of the measured one in two of them, but three times too small in YFe₂, and in 29 crystals whose d ln m/d ln V was 1 or more, another meta-GGA found no magnetic order in half, and typically differed by a factor of two in the rest."}, "caution": "The crystal's structure or ground state is in some doubt; see the notes after the results.", "values": {"log_moment_slope_with_log_volume": 0.8, "hydrostatic_bulk_modulus_GPa": 100}, "structure": {"cell": {"a": 4.279, "c": 15.113}, "sites": [["Y", "4e", 0, 0, 0.1678], ["Sc", "4c", 0, 0.5, 0], ["Si", "4e", 0, 0, 0.3677], ["N", "2a", 0, 0, 0]], "relaxed_in": "r²SCAN", "starting_structure": "a guess, made by putting other elements into another crystal's structure, and relaxing or resizing it with learned potentials"}, "ground_state": {"method": "r²SCAN", "program": "dft", "energy_above_hull_meV_per_atom": 0, "magnetic_order": "ferromagnetic", "kind_of_order_is_decided_in_this_method": false}, "notes_on_the_results": {"notes": ["With 2% less and more volume (steps of 0.02 in ln V), and the shape and atoms relaxed, in the same magnetic order, the pressure changes by +2.09 and −1.92 GPa, which is a bulk modulus of 100 GPa. Each 1% of volume changes a by 0.31% and c by 0.38%.", "The integral of the spin density's size, which is 0.14 μB per atom, changes by −1.60% when squeezed and by +1.60% when stretched, so d ln m/d ln V is 0.80. The net moment changes by −0.009 and +0.008 μB per formula unit.", "The remaining notes are on the crystal's structure and ground state.", "The magnetic order is undecided, since the lowest states are too close to rank with confidence. DFT often gives a metal weak moments that the real one lacks, so this one's may not be real."]}, "run_times": {"this_property": ["r²SCAN relaxation in a fixed cell, 5 runs (7 atoms, 800 k-points, spin-polarised): from 12 s (1 step) to 22 s (4 steps) on 16 vCPUs (AMD EPYC), summing to 91 s."]}}